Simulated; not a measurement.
{"material": "amorphous Si₅₂B₃₆P₁₂ oxide", "family": "silicate glasses and oxynitrides", "design": {"base": "Si", "second": "P", "second_percent": 12, "third": "B", "third_percent": 36, "fourth": null, "fourth_percent": 0, "nitrogen": 0}, "nominal_atomic_percent": {"B": 12.5, "O": 65.28, "P": 4.17, "Si": 18.06}, "method": "One cell of this glass, which learned potentials quenched from the melt and DFT then relaxed. One cell's values scatter about the glass's. Springs kept the hot anions from pairing. So fast a quench leaves more disorder than a real glass has, and the composition may really crystallise or unmix. VASP then calculated the cells in r²SCAN+rVV10 at one k-point, without spin. A cell counts as relaxed if no force is over 0.15 eV/Å. A learned potential proposes how the ions follow a strain or a field, and directions in which it slides are pinned. That can leave one cell's modulus a fifth too high. The moduli are Voigt's averages, an upper bound. Neighbours are counted within 1.32 times the cation's usual distance to its three nearest anions, and their means are over the cations. The mean bond length averages each kind of bond's median. The formation energy is from the elements' crystals and molecules, whose runs had their own cutoff and k-meshes, with no correction. The electrons' responses are plain r²SCAN's. The spectrum is of independent electrons on a finer mesh, with the empty bands raised by HSE06's shift. Tauc's line is fitted where α is 30,000 to 200,000 per cm, and no gap is given where it ends well below the cells' lowest transitions. The index is at 633 nm, from ε∞ in a finite field, with that spectrum's dispersion.", "check_against_measurements": {"summary": "Against measurements on dense films and bulk glasses of oxides and oxynitrides, this method's mean error, and its root-mean-square error in a change, were: density 1% low and 5% (45 cases); Young's modulus 18% low and 21% (29 cases); index 1% high and 3% (34 cases); dielectric constant κ 3% low and 37% (76 cases); Tauc gap 13% low and 23% (31 cases, and 1 with no value). Over amorphous materials of all sorts, they were 1% high and 2% for 50 bond lengths, and 1% high and 13% for 53 coordination numbers. No formation energy or thermal conductivity was compared.", "properties": {"density": {"bar": "met", "least_change_taken_as_resolved": "12%"}, "Young's modulus": {"bar": "missed, with an error in a change of 21% (23% among films), against a bar of 11% and 64% for predicting no change", "least_change_taken_as_resolved": "26%"}, "refractive index": {"bar": "missed, with an error in a change of 4.1% among films, against a bar of 3.5% and 19% for predicting no change", "least_change_taken_as_resolved": "7%"}, "dielectric constant κ": {"bar": "missed, with an error in a change of 37% (45% among films), against a bar of 15% and 90% for predicting no change", "least_change_taken_as_resolved": "57%"}, "Tauc gap": {"bar": "missed, with an error in a change of 23%, against a bar of 9% and 39% for predicting no change", "least_change_taken_as_resolved": "26%"}, "mean bond length": {"bar": "missed, with an error in a change of 2.7% among films, against a bar of 2% and 22% for predicting no change", "least_change_taken_as_resolved": "4%"}, "mean coordination number": {"bar": "missed, with an error in a change of 13% (15% among films), against a bar of 10% and 69% for predicting no change", "least_change_taken_as_resolved": "17%"}}}, "atoms_in_the_cell": {"B": 12, "O": 64, "P": 4, "Si": 18}, "density_g_per_cm3": 2.225, "youngs_modulus_gpa": 56.598, "mean_coordination": 3.706, "mean_bond_length_angstrom": 1.533, "formation_energy_ev_per_atom": -2.729, "static_dielectric_constant": 4.25, "refractive_index": 1.481, "tauc_gap_ev": 7.793, "bulk_modulus_gpa": 38.18, "shear_modulus_gpa": 22.586, "electronic_dielectric_constant": 2.172, "hse06_gap_between_levels_at_gamma_ev": 6.738, "failures": [], "structure_from_the_learned_potential": {"cubic_cell_side_angstrom": 11.003, "positions_angstrom": {"B": [[5.495, 1.337, 8.58], [10.249, 4.587, 4.753], [6.762, 8.326, 5.652], [5.696, 5.617, 9.917], [7.283, 10.638, 6.214], [8.776, 8.438, 2.501], [4.353, 6.701, 0.645], [0.8, 3.696, 1.815], [3.475, 5.935, 2.905], [1.636, 5.588, 4.58], [8.102, 1.957, 6.201], [5.229, 0.264, 5.036]], "O": [[9.073, 7.529, 9.586], [8.981, 5.08, 4.69], [4.533, 6.14, 10.405], [4.083, 9.274, 2.615], [3.869, 9.535, 10.951], [2.368, 1.176, 0.599], [6.79, 6.373, 9.657], [1.614, 1.671, 4.722], [7.659, 9.377, 6.033], [6.017, 10.185, 1.195], [0.107, 0.974, 10.156], [4.028, 2.769, 5.257], [10.904, 3.513, 7.849], [6.737, 5.485, 3.551], [3.854, 0.271, 4.972], [4.291, 4.64, 7.084], [3.686, 8.722, 5.562], [5.019, 0.361, 9.415], [8.806, 5.131, 8.354], [10.159, 0.134, 1.442], [8.846, 8.433, 1.13], [5.893, 0.618, 3.892], [8.205, 0.617, 6.471], [3.444, 6.238, 1.494], [2.172, 5.531, 3.35], [5.996, 8.673, 4.432], [3.412, 1.919, 2.847], [2.362, 5.858, 5.701], [5.22, 7.763, 0.983], [4.698, 2.056, 7.752], [2.281, 2.993, 7.129], [3.957, 9.427, 8.076], [8.993, 5.385, 10.99], [6.817, 1.618, 8.694], [4.409, 2.814, 0.592], [0.39, 2.653, 2.577], [2.385, 0.021, 9.306], [10.334, 0.704, 3.997], [7.44, 7.076, 5.53], [10.891, 6.933, 0.39], [4.079, 6.919, 3.738], [1.906, 2.722, 9.57], [5.906, 10.974, 6.176], [3.582, 7.151, 7.554], [2.01, 5.218, 8.291], [0.269, 4.774, 10.064], [10.535, 9.474, 10.457], [10.847, 4.691, 1.544], [8.575, 2.927, 6.992], [4.409, 4.674, 3.056], [8.909, 9.607, 3.199], [5.806, 4.239, 9.799], [8.137, 1.173, 2.725], [8.575, 0.338, 10.328], [0.279, 5.452, 4.71], [8.633, 7.241, 3.135], [5.764, 8.144, 6.844], [2.033, 3.688, 1.274], [10.426, 3.229, 4.879], [8.969, 2.802, 9.567], [6.185, 4.671, 1.266], [7.501, 2.386, 5.053], [6.967, 2.312, 0.193], [6.25, 3.035, 2.996]], "P": [[10.572, 5.401, 0.184], [4.286, 8.393, 6.966], [4.877, 9.279, 1.204], [5.877, 4.505, 2.788]], "Si": [[4.473, 8.412, 4.028], [7.836, 1.721, 9.95], [6.997, 1.751, 3.678], [9.348, 3.599, 8.212], [8.014, 6.295, 4.283], [3.813, 10.311, 9.481], [10.066, 10.978, 10.848], [1.686, 1.235, 10.134], [5.82, 3.43, 0.195], [3.864, 3.081, 6.838], [8.376, 6.073, 9.575], [9.824, 8.108, 10.897], [0.194, 2.066, 4.075], [3.056, 2.419, 1.368], [3.19, 1.655, 4.413], [9.365, 0.118, 2.836], [1.415, 3.692, 8.36], [3.032, 5.675, 7.135]]}}, "structure_relaxed_by_dft": {"cubic_cell_side_angstrom": 10.999, "positions_angstrom": {"B": [[5.504, 1.334, 8.568], [10.234, 4.576, 4.763], [6.76, 8.312, 5.653], [5.689, 5.611, 9.892], [7.285, 10.622, 6.221], [8.755, 8.429, 2.498], [4.352, 6.705, 0.625], [0.785, 3.699, 1.824], [3.463, 5.933, 2.893], [1.632, 5.58, 4.576], [8.1, 1.96, 6.201], [5.223, 0.262, 5.057]], "O": [[9.073, 7.535, 9.574], [8.969, 5.074, 4.676], [4.531, 6.15, 10.374], [4.097, 9.274, 2.606], [3.876, 9.538, 10.949], [2.362, 1.168, 0.604], [6.794, 6.356, 9.636], [1.612, 1.694, 4.725], [7.664, 9.361, 6.028], [6.027, 10.182, 1.188], [0.11, 0.985, 10.156], [4.032, 2.785, 5.254], [10.912, 3.499, 7.855], [6.721, 5.471, 3.542], [3.847, 0.284, 4.992], [4.303, 4.65, 7.097], [3.696, 8.725, 5.557], [5.013, 0.361, 9.4], [8.826, 5.135, 8.34], [10.163, 0.139, 1.448], [8.835, 8.419, 1.124], [5.892, 0.615, 3.914], [8.199, 0.617, 6.472], [3.45, 6.231, 1.478], [2.155, 5.535, 3.335], [5.999, 8.66, 4.426], [3.416, 1.911, 2.852], [2.38, 5.833, 5.686], [5.226, 7.766, 0.97], [4.721, 2.059, 7.732], [2.299, 2.998, 7.14], [3.954, 9.421, 8.067], [8.997, 5.387, 10.973], [6.829, 1.605, 8.694], [4.402, 2.81, 0.593], [0.361, 2.668, 2.594], [2.385, 0.021, 9.297], [10.328, 0.695, 3.998], [7.42, 7.051, 5.533], [10.886, 6.93, 0.381], [4.067, 6.917, 3.729], [1.922, 2.725, 9.577], [5.904, 10.952, 6.193], [3.578, 7.156, 7.536], [2.008, 5.225, 8.286], [0.28, 4.768, 10.067], [10.544, 9.475, 10.465], [10.833, 4.698, 1.539], [8.574, 2.928, 6.993], [4.395, 4.667, 3.056], [8.89, 9.604, 3.189], [5.793, 4.229, 9.789], [8.13, 1.177, 2.722], [8.578, 0.341, 10.336], [0.279, 5.428, 4.728], [8.597, 7.232, 3.128], [5.76, 8.144, 6.847], [2.027, 3.68, 1.295], [10.404, 3.216, 4.9], [8.966, 2.814, 9.573], [6.168, 4.668, 1.264], [7.502, 2.386, 5.047], [6.964, 2.315, 0.198], [6.236, 3.034, 2.995]], "P": [[10.572, 5.401, 0.179], [4.284, 8.393, 6.96], [4.889, 9.279, 1.198], [5.858, 4.498, 2.783]], "Si": [[4.475, 8.406, 4.019], [7.839, 1.724, 9.955], [6.984, 1.753, 3.674], [9.353, 3.596, 8.208], [7.991, 6.279, 4.277], [3.813, 10.304, 9.472], [10.072, 10.981, 10.849], [1.691, 1.235, 10.128], [5.81, 3.427, 0.192], [3.881, 3.091, 6.839], [8.379, 6.076, 9.556], [9.819, 8.111, 10.89], [0.182, 2.065, 4.086], [3.053, 2.411, 1.375], [3.189, 1.666, 4.421], [9.355, 0.118, 2.835], [1.425, 3.697, 8.37], [3.034, 5.676, 7.127]]}}, "run_times": ["melt and quench on the learned potential PET-MAD-S 1.6 (with VASP's single points, to correct its pressure), 6 runs (98 to 104 atoms): 3,946 to 10,470 s each on 4 vCPUs (AMD EPYC, Intel Xeon).", "r²SCAN+rVV10 relaxation in VASP, 6 runs (98 to 104 atoms): 273 to 914 s each on 16 vCPUs (AMD EPYC, Intel Xeon).", "r²SCAN response to a field in VASP, 4 runs (98 to 104 atoms): 724 to 1,487 s each on 16 vCPUs (AMD EPYC, Intel Xeon).", "r²SCAN+rVV10 force constants in VASP, 4 runs (98 to 104 atoms): 403 to 1,059 s each on 16 vCPUs (AMD EPYC, Intel Xeon).", "r²SCAN+rVV10 elastic constants in VASP, 6 runs (98 to 104 atoms): 632 to 1,538 s each on 16 vCPUs (AMD EPYC).", "HSE06 levels in VASP, 4 runs (98 to 104 atoms): 99 to 152 s each on 16 vCPUs (AMD EPYC, Intel Xeon).", "r²SCAN optical spectrum in VASP, 4 runs (98 to 104 atoms): 351 to 702 s each on 16 vCPUs (AMD EPYC, Intel Xeon).", "r²SCAN response to a field in VASP (again, by damped steps, as the Born charges had missed their sum rule), 2 runs (98 atoms): 2,031 to 2,431 s each on 16 vCPUs (AMD EPYC)."]}